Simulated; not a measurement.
{"formula": "Au3Zn2Al2", "space_group": "C2/m", "property": "Mössbauer parameters", "of": {"nucleus": "197Au"}, "method": {"name": "r²SCAN", "program": "dft", "known_error": "Those of linear gold(I) were 11 to 38% too small, and those of square-planar gold(III) up to 1.9 mm/s off, most of all where the measured one is near zero."}, "notes": ["Spin–orbit coupling is left out, which can move the gradients at and beside Au. In our tests it moved some heavy elements' by next to nothing, and Bi's in Bi₂Se₃ by over half.", "The line was fitted to shifts from −1.47 to +2.45 mm/s, so one outside that range may be further off."], "values": {"sites": {"Au1": {"isomer_shift_mm_per_s": null, "quadrupole_splitting_mm_per_s": 1.19, "Vzz_1e21_V_per_m2": 11.1, "asymmetry": 0.31, "Vzz_axis": "at 68° to its shortest bond (to Zn)"}, "Au2": {"isomer_shift_mm_per_s": null, "quadrupole_splitting_mm_per_s": -1.1, "Vzz_1e21_V_per_m2": -10.4, "asymmetry": 0.01, "Vzz_axis": "along its bonds to Al and Zn"}}}, "structure": {"cell": {"a": 7.953, "b": 4.141, "c": 7.937, "beta": 115.02}, "sites": [["Au", "2a", 0, 0, 0], ["Au", "4i", 0.262, 0, 0.724], ["Zn", "4i", 0.3664, 0, 0.1343], ["Al", "4i", 0.0976, 0, 0.3751]], "relaxed_in": "r²SCAN", "starting_structure": "a calculated one from the Alexandria database"}, "ground_state": {"method": "r²SCAN", "program": "dft", "energy_above_hull_meV_per_atom": 34, "magnetic_order": "none"}, "notes_on_the_results": {"notes": ["The parameters are for atoms at rest. Velocities are for the γ ray of 77.3 keV. The splitting has the sign of eQVzz, for the ground level's tabulated quadrupole moment Q of +547 mb (Stone, IAEA, INDC(NDS)-0833, 2021). A site's number counts its element's sites in the structure's order.", "At Au1 the isomer shift comes out as +2.25 mm/s.", "At Au2 the isomer shift comes out as +4.53 mm/s.", "By Löwdin's projections in the DFT code, Au1's d orbitals hold 9.73 electrons, and dxy + dx²−y² − (dxz + dyz)/2 − dz² is +0.02, with z along the axis of Vzz; Au2's d orbitals hold 9.64 electrons, and dxy + dx²−y² − (dxz + dyz)/2 − dz² is +0.01, with z along the axis of Vzz. These counts move charge from anions to cations, so they compare only between sites with like neighbours, and to about 0.03 electron. A positive imbalance makes Vzz more positive, but uneven p orbitals, which aren't counted, often outweigh it.", "The isomer shift is against a source in Pt, from the density at the nucleus by a straight line that is fitted to the measured shifts of 12 sites. It misses those by nearly a fifth of their range, so the shift isn't given as a value."]}, "run_times": {"this_property": ["r²SCAN single point with electric field gradients (7 atoms, 3,200 k-points): 67 s on 4 vCPUs (Intel Xeon).", "r²SCAN single point with electric field gradients on a coarser k-mesh as a check (7 atoms, 1,575 k-points): 33 s on 4 vCPUs (Intel Xeon).", "r²SCAN single point (7 atoms, 720 k-points): 25 s on 4 vCPUs (AMD EPYC).", "Together these used 8.3 vCPU-minutes."]}}